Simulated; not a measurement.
{"formula": "Sr2BiPdO6", "space_group": "P2_1/c", "property": "relaxed structure and formation energy", "method": {"name": "r²SCAN", "program": "dft", "known_error": "On oxides and halides in our tests, it missed measured formation enthalpies by 0.07 eV per atom and volumes by 1% on average. Its competing phases and elements may have used one too. Put on one zero, their energies agreed within 0.13 meV per atom in nine of ten, but about one magnetic run in fifty ended in another state."}, "notes": ["A learned potential took the relaxation's first steps, and DFT finished it. No distortion of lower symmetry was looked for, except any that an order of spins or orbitals brings, so the crystal may be unstable against one.", "The values with spin–orbit coupling rest on a further run, with no atom moved. All the others leave it out. In our tests on four compounds of Pb, formation energies lay 0.12 eV per atom below measured enthalpies on average without the coupling, and 0.03 below with it.", "The hull is built from a list of measured and predicted phases of these elements, in the same method. Most of those were relaxed by a learned potential and then loosely by DFT, which in a few left the potential's cell as it was.", "In our tests the cohesive energies of 22 transition metals missed by 0.4 eV per atom on average, and a compound carries its elements' errors in proportion.", "Without spin–orbit coupling, which lowers free atoms of Tl, Pb, Bi and Po, the cohesive energy is too high.", "The states at the Fermi level are averaged over about 0.1 eV.", "A label such as O1 counts that element's sites, in the structure's order.", "Our list of phases has no other structure of this formula, so none was compared."], "structure": {"cell": {"a": 5.768, "b": 5.815, "c": 9.973, "beta": 124.94}, "sites": [["Sr", "4e", 0.2601, 0.0396, 0.7514], ["Bi", "2a", 0, 0, 0], ["Pd", "2d", 0.5, 0, 0.5], ["O", "4e", 0.1806, 0.0196, 0.2569], ["O", "4e", 0.257, 0.7049, 0.0401], ["O", "4e", 0.3376, 0.2168, 0.0401]], "relaxed_in": "r²SCAN", "before_relaxation": {"source": "a calculated one from the Alexandria database", "space_group": "P2_1/c", "cell": {"a": 5.838, "b": 5.934, "c": 10.09, "beta": 124.86}, "sites": [["Sr", "4e", 0.2622, 0.0463, 0.7513], ["Bi", "2a", 0, 0, 0], ["Pd", "2d", 0.5, 0, 0.5], ["O", "4e", 0.1728, 0.0276, 0.2588], ["O", "4e", 0.2589, 0.7006, 0.0445], ["O", "4e", 0.3482, 0.2147, 0.045]]}}, "values": {"formation_energy_eV_per_atom": -1.798, "energy_above_hull_meV_per_atom": 27, "cohesive_energy_eV_per_atom": 4.5, "band_gap_eV": 0.0, "states_at_fermi_level_per_eV_per_atom": 0.18, "unenhanced_sommerfeld_coefficient_mJ_per_K2_per_mol_of_atoms": 0.42, "density_g_per_cm3": 7.1, "volume_Å3_per_atom": 13.71, "magnetic_order": "none", "formation_energy_with_spin_orbit_eV_per_atom": -1.752, "band_gap_with_spin_orbit_eV": 0.0, "states_at_fermi_level_with_spin_orbit_per_eV_per_atom": 0.18, "dimensions_of_bonding": 3, "is_polar": false, "nearest_neighbours_Å": {"Pd–O": 2.04, "Bi–O": 2.15, "Sr–O": 2.52}, "neighbours": {"Sr": "10 O (8 at 2.52 to 2.89 and 2 at 3.29 Å) [2 more O at 3.48 to 3.52 Å]", "Bi": "6 O (4 at 2.15 and 2 at 2.16 Å) [BiO₆ octahedron]", "Pd": "6 O (4 at 2.04 and 2 at 2.05 Å) [PdO₆ octahedron]", "O1": "1 Pd at 2.04 Å, 1 Bi at 2.15 Å (Pd–O–Bi 155°) and 4 Sr (1 at 2.52, 1 at 2.61 and 2 at 3.29 Å)", "O2": "1 Pd at 2.05 Å, 1 Bi at 2.15 Å (Pd–O–Bi 155°) and 3 Sr (1 at 2.53, 1 at 2.77 and 1 at 2.89 Å)", "O3": "1 Pd at 2.04 Å, 1 Bi at 2.16 Å (Pd–O–Bi 154°) and 3 Sr (1 at 2.53, 1 at 2.78 and 1 at 2.84 Å)"}, "shortest_distances_of_other_pairs_Å": {"Sr–Pd": 3.36, "Sr–Bi": 3.38}, "lowest_mixture_of_other_formulas": [{"formula": "Sr2Bi2O7", "space_group": "Imma", "share_of_atoms": 0.55, "formation_energy_eV_per_atom": -1.875, "structure_is_by_analogy": true}, {"formula": "Sr3Pd2O6", "space_group": "C2/c", "share_of_atoms": 0.275, "formation_energy_eV_per_atom": -2.022, "structure_is_by_analogy": true}, {"formula": "Sr2Pd3O8", "space_group": "C2/m", "share_of_atoms": 0.108, "formation_energy_eV_per_atom": -1.389, "structure_is_from": "Alexandria"}, {"formula": "SrPd3O4", "space_group": "Pm-3n", "share_of_atoms": 0.067, "formation_energy_eV_per_atom": -1.309, "structure_is_from": "the Materials Project"}], "energy_above_that_mixture_meV_per_atom": 27}, "notes_on_the_results": {"notes": ["Through its 10 O, Sr shares faces with 2 Sr, 2 Bi and 2 Pd, edges with 4 Sr, 2 Bi and 2 Pd, and corners with 8 Sr. Through its 6 O, Bi shares faces with 4 Sr, edges with 4 Sr, and corners with 6 Pd. Through its 6 O, Pd shares faces with 4 Sr, edges with 4 Sr, and corners with 6 Bi.", "The formation energy is relative to fcc Sr (ferromagnetic in r²SCAN, unlike the real metal; the moments lower that metal by about 8 meV per Sr atom), rhombohedral Bi, fcc Pd (ferromagnetic in r²SCAN, unlike the real metal; the moments lower that metal by about 10 meV per Pd atom) and O₂ molecules.", "The relaxed crystal is itself among the listed phases, one from Alexandria.", "No lower state came from starting with parallel or opposed spins. The first, coarse run had moments, which died in the relaxation.", "Its electrons could fill whole bands, but these overlap the next by at least 1.25 eV."]}, "run_times": {"relaxation_and_ground_state": ["The learned potential PET-MAD, first guess at the structure, which DFT may not use (20 atoms): 12 s on 4 vCPUs (AMD EPYC).", "r²SCAN single point, 3 runs (20 atoms): from 20 s to 23 s (both of those: 96 k-points, light settings) on 4 vCPUs (AMD EPYC), summing to 65 s.", "r²SCAN single point, 9 runs: from 12 s (20 atoms, 96 k-points, spin-polarised, light settings) to 39 s (40 atoms, 48 k-points, spin-polarised, light settings) on 16 vCPUs (AMD EPYC), summing to 3.1 min.", "r²SCAN relaxation, 2 runs (20 atoms, 150 k-points, spin-polarised, 4 steps): 25 to 35 s each on 16 vCPUs (AMD EPYC).", "r²SCAN single point with band energies (20 atoms, 168 k-points, bands at 226 k-points): 26 s on 16 vCPUs (AMD EPYC).", "r²SCAN single point with density of states (20 atoms, 64 k-points, 512-point k-mesh for the density of states): 18 s on 16 vCPUs (AMD EPYC).", "r²SCAN+SOC single point with density of states (20 atoms, 64 k-points, 512-point k-mesh for the density of states): 82 s on 16 vCPUs (AMD EPYC).", "Together these used 1.8 vCPU-hours."]}}